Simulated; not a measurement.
{"formula": "CaVO3", "space_group": "Pnma", "property": "surface energy and work function", "of": {"face": "(1 0 0)", "termination": "2 O, with Ca at 0.98 Å beneath it as cut"}, "method": {"name": "r²SCAN on a slab", "program": "dft", "known_error": "In our r²SCAN tests on four faces of Fe and Ni, work functions were 0.25 to 1.0 eV too low, and Fe's mean surface energy matched measurement; other magnets' are untested."}, "notes": ["The slab was started in the crystal's magnetic order, and no other was tried at the face.", "The surface stress is rough: in our test on one face of a metal, it went from 0.8 to 1.9 N/m with the mesh and the thickness.", "The moments are sizes, for each element's outermost atoms, however deep those lie. Each is within a sphere whose radius is about 0.4 of its atom's shortest bond, so a change in that bond at the face changes the value by that alone.", "The cut breaks 20.1 Ca–O (2.45 to 2.96 Å) and 10.0 V–O (1.90 Å) bonds per nm², for the two new faces together.", "The slab's atoms weren't shaken in DFT, so any distortion that orders the orbitals at the face may have been missed. In our tests with a U on six faces whose ions have a choice of orbitals, shaking lowered two surface energies, by 12 and 23%.", "The slab is bare and stoichiometric. A learned potential (PET-OMat) chose its cut and starting positions, from which r²SCAN relaxed it. A reconstruction may have been missed, and no other thickness was tried.", "The remaining notes are on the crystal's structure and ground state.", "Without a U, r²SCAN can turn an insulating oxide or halide with moments into a metal.", "r²SCAN can give a metal moments that are too large, or that the real one lacks, and can choose the wrong order."], "caution": "Some of these results are doubtful; see the notes after them.", "structure": {"cell": {"a": 5.348, "b": 7.514, "c": 5.306}, "sites": [["Ca", "4c", 0.0349, 0.25, 0.4928], ["V", "4a", 0, 0, 0], ["O", "4c", 0.4865, 0.25, 0.5667], ["O", "8d", 0.2184, 0.5346, 0.7124]], "relaxed_in": "r²SCAN", "starting_structure": "a calculated one from the Materials Project", "slab": {"atoms": 40, "thickness_A": 10.7, "surface_cell": {"a": 5.31, "b": 7.51, "gamma": 90.0}}}, "values": {"surface_energy_J_per_m2": 1.05, "work_function_eV": 4.09, "tensile_surface_stress_averaged_over_directions_N_per_m": -1.5, "outer_atoms_move_out_from_slab_middle_A": {"O": -0.09}, "moment_within_spheres_of_topmost_atoms_μB": {"V": 0.36}, "their_moment_within_spheres_in_the_crystal_μB": {"V": 0.81}}, "ground_state": {"method": "r²SCAN", "program": "dft", "energy_above_hull_meV_per_atom": 0, "magnetic_order": "ferromagnetic", "kind_of_order_is_decided_in_this_method": false}, "notes_on_the_results": {"notes": ["In r²SCAN+U (U = 1 eV on V) the crystal has a gap of 0.35 eV. Here it's relaxed and cut without the U, since our slabs can't be started from the orbitals that it fills with one. The slab's d or f electrons may still have settled in other orbitals than the crystal's, which isn't checked directly.", "The remaining notes are on the crystal's structure and ground state.", "Learned potentials relaxed some other structures of this formula and put them higher, and DFT didn't calculate them, so one may still be lower.", "The magnetic order is undecided, since the lowest states are too close to rank with confidence."]}, "run_times": {"this_property": ["The learned potential PET-OMat, first guess at the structure, which DFT may not use (20 atoms): 12 s on 4 vCPUs (AMD EPYC).", "The learned potential PET-OMat, screening and relaxations of candidate slabs, 4 runs: from 93 s (at most 96 atoms, 1 face) to 4.4 min (at most 96 atoms, 10 faces) on 16 vCPUs (AMD EPYC), summing to 11 min.", "r²SCAN relaxation in a fixed cell, 4 runs (spin-polarised, cell with vacuum): from 15 min (40 atoms, 49 k-points, 10 steps) to 2.9 h (80 atoms, 21 k-points, 17 steps) on 16 vCPUs, summing to 6.3 h.", "r²SCAN single point, 7 runs (spin-polarised): from 92 s (20 atoms, 1,144 k-points) to 21 min (80 atoms, 55 k-points, cell with vacuum) on 16 vCPUs, summing to 60 min.", "Together these used 119 vCPU-hours.", "These runs were for 4 cuts of its faces together."]}}